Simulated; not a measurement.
{"material": "anatase TiO₂ with 2 Ga for Ti and 2 Sb for Ti in 8 formula units, in the lowest arrangement found, stress-free", "wanted": "its permittivity, soft modes and gap, as a capacitor's dielectric", "series": ["anatase TiO₂ with 2 Ga for Ti in 8 formula units, made neutral, in the lowest arrangement found, stress-free: what makes it neutral changes", "anatase TiO₂ with 2 M for Ti and 2 Sb for Ti in 8 formula units, in the lowest arrangement found, stress-free: M changes", "anatase TiO₂ with 2 Ga for Ti and 2 M for Ti in 8 formula units, in the lowest arrangement found, stress-free: M changes", "anatase TiO₂ with n times 1 Ga for Ti and 1 Sb for Ti, in the lowest arrangement found, stress-free: the share changes"], "method": "Plane-wave PAW DFT in VASP 6.6.1 (a patched build, r10), at 0 K and without spin, in a neutral periodic cell, Ti₄Ga₂Sb₂O₁₆. It has a cutoff of 600 eV, mostly the GW potentials, a correction for Pulay stress, and 8 k-points, moved a quarter of a step off Γ. The learned potential PET-MAD relaxed all 15 distinct arrangements of the added and missing atoms. It then searched for distortions from 241 shaken starts, and PBEsol relaxed its lowest 4 minima and went on from the lowest. The arrangements had two searches, of which the second and longer favoured symmetric ones, and replaced the first only if PBEsol put it 3 meV per formula unit lower. As the cell repeats, its added Sb and Ga atoms form endless rows of sites under 4 Å apart. Each functional relaxed the atoms and the lattice itself, and went on downhill wherever a vibration at Γ was unstable, alone or with a strain, whose stiffness was taken from the learned potential. So only distortions with this cell's period were tried. Force constants are by central differences: along all 69 directions in PBEsol, and along the soft and polar ones (12 in r²SCAN+rVV10 and 12 in the LDA) in the others, with PBEsol's between the rest. Optical permittivities and Born charges are by perturbation theory, which VASP doesn't have for meta-GGAs. So each permittivity that is labelled r²SCAN+rVV10 has that functional's structure and forces, but PBEsol's optical part and Born charges on that structure. For fields of 1 MV/cm, the atoms are relaxed at fixed strain under the field's forces on their zero-field Born charges, with the symmetry that the field leaves. Gaps are on a finer mesh through Γ. A hybrid's is for the r²SCAN+rVV10 structure, as PBEsol's gap there plus the hybrid's change from it on a coarse mesh. The dielectric-dependent hybrid is PBE0 with its share of exact exchange set to 1 over PBEsol's mean optical permittivity there. In r²SCAN+rVV10 the force on an atom of Ga has a numerical ripple as it crosses the real-space grid. That was measured by sliding the whole crystal rigidly, at one k-point, and taken off the force constants, though some of it remains in the structure and in the values in a field. ", "definitions": "Permittivities are relative and at fixed strain, for one domain with classical ions at 0 K, and have no part from moving walls, hopping defects or carriers. a, b and c are the conventional axes of the ideal anatase structure, as this cell deforms them. Where it shears them, values along a, b and c are along the three perpendicular directions that lie nearest to them. A mean is a third of the trace. A numerical range is for every force constant being 0.1 eV/Å² stiffer or softer, and a permittivity is given as over a value where a direction that carries a dipole is too flat to resolve. The permittivity between two fields is the change in electric displacement over the change in field, each applied to the relaxed cell. An axis's soft mode is the lowest transverse vibration that gives at least a tenth of the ions' permittivity along it, or else the one that gives most. Where several give about a tenth, a slight change in the forces can change which that is. A negative frequency is an imaginary one. A polar distortion is one that allows a polarisation which the ions on their ideal sites wouldn't, and may be only a dopant's off-centring. Shifts are from the nearest ideal sites, less the anions' mean shift. Their polarisation has no part from the electrons, and includes that of the atoms that move around a dopant or vacancy, which isn't ferroelectricity. Space groups hold within 0.012 Å, and coordinations are Hoppe's effective ones. A cell's framework is the bonds of the cations on Ti's sites, up to 1.3 times each one's mean length. The cell counts as its phase while it keeps most of the ideal framework's bonds, gains few others, and keeps roughly its shape, so it may be tilted, distorted, or rebuilt around a dopant.", "known_errors": ["Against measurements, where the first method is judged by marks that were set beforehand. In these checks alone, a cell with any polar distortion counts as having a 1/ε of 0, since none of the measured crystals is ferroelectric.", "1/ε of rutile, anatase, SnO₂ and GeO₂ at room temperature, in r²SCAN+rVV10, PBEsol and the LDA: 7 values are off by a mean 27%, 31% and 21%, or with signs −23%, −31% and −19% (mark 20%). That misses.", "1/ε of rutile, titanates and BaZrO₃ under 50 K, in r²SCAN+rVV10, PBEsol and the LDA: 6 values are off by a mean 32%, 49% and 31%, or with signs −27%, −49% and −2.7% (mark 20%). That misses.", "1/ε between undoped oxides or their axes, in r²SCAN+rVV10, PBEsol and the LDA: 20 changes are off by 23%, 24% and 26% of their mean size (mark 50%); the sign is right in 20, 20 and 20 of 20 (mark 80%). That passes. Scored again afterwards, with each polar cell's own permittivity: 20 changes are off by 24%, 26% and 26% of their mean size; the sign is right in 20, 19 and 20 of 20.", "1/ε with doping or alloying, in rutile, perovskites and MgO, where Al in rutile has only a sign, in r²SCAN+rVV10, PBEsol and the LDA: 7 changes are off by 132%, 122% and 136% of their mean size (mark 50%); the sign is right in 8, 5 and 7 of 10 (mark 80%). That misses. Scored again afterwards, with each polar cell's own permittivity: 7 changes are off by 62%, 72% and 63% of their mean size; the sign is right in 8, 6 and 7 of 10.", "SrTiO₃'s permittivity between ±1 MV/cm at room temperature, from a fit that is probably extrapolated, and which of two directions in rutile a field lowers more, in r²SCAN+rVV10, PBEsol and the LDA: 1 value is off by 39%, 54% and 17%, or with signs 39%, 54% and 17% (mark 30%); the sign is right in 1, 1 and 1 of 1 (mark 100%). That misses.", "Undoped oxides' soft modes at room temperature, in r²SCAN+rVV10, PBEsol and the LDA: 11 values are off by a mean 17%, 27% and 15%, or with signs −14%, −27% and −9% (mark 15%). That misses.", "Undoped oxides' lattice constants at room temperature, in r²SCAN+rVV10, PBEsol and the LDA: 12 values are off by a mean 0.2%, 0.3% and 1.2%, or with signs −0.2%, −0.3% and −1.2% (mark 0.5%). That passes.", "Undoped oxides' optical permittivity, which for the first method is PBEsol's on its structure, in r²SCAN+rVV10, PBEsol and the LDA: 7 values are off by a mean 15%, 16% and 15%, or with signs 15%, 16% and 15% (mark 10%). That misses.", "Undoped oxides' gaps, mostly optical ones, in HSE06, the dielectric-dependent hybrid, r²SCAN+rVV10, PBEsol and the LDA: 18 values are off by a mean 8%, 6%, 29%, 42% and 40%, or with signs −2.6%, 3.0%, −29%, −42% and −40% (mark 10%); 11 changes are off by 38%, 20%, 38%, 48% and 43% of their mean size (mark 50%); the sign is right in 10, 11, 10, 9 and 10 of 11 (mark 80%). That passes.", "A ferroelectric cell's permittivity is that of one frozen domain. So a dopant or strain that makes it more polar can lower it here, and yet raise it at room temperature, by bringing the Curie point nearer. No such permittivity has a check against measurements.", "A finer k-mesh moved a soft mode's force constant by up to 0.1 eV/Å² in rutile, anatase and SrTiO₃, which is about 3% of a permittivity of 100, and 30% of one of 1,000. Equivalent axes can differ by as much. Four cases were repeated whole on finer meshes, which moved their gaps by under 1%.", "In the first 63 repeats in Quantum ESPRESSO, with other potentials, PBEsol's 1/ε differed by a median 3%. Soft crystals differed more: KTaO₃'s permittivity was about 330 here and 2,500 there, and BaO's 109 and 75.", "A doped cell is one arrangement, and not an average over them. So the arrangement, and the cell's shape, can decide the sign of a change, and of a trend with the share.", "The learned potential slightly favours polar forms. Of the first 135 cells that were searched again from another seed, two ended lower, by 1 and 4 meV per formula unit. "], "static_permittivity_along_a_b_c": {"r²SCAN+rVV10": [20.6, 20.6, 18.1], "PBEsol": [21.8, 21.8, 18.2], "LDA": [19.9, 19.9, 17.1]}, "mean_static_permittivity": {"r²SCAN+rVV10": 19.8, "PBEsol": 20.6, "LDA": 18.9}, "principal_static_permittivities": {"r²SCAN+rVV10": [14.0, 18.7, 26.7], "PBEsol": [14.1, 19.8, 28.0], "LDA": [13.5, 18.3, 25.0]}, "optical_permittivity_along_a_b_c": {"PBEsol on the r²SCAN+rVV10 structure": [5.12, 5.12, 5.16], "PBEsol": [5.13, 5.13, 5.18], "LDA": [5.09, 5.09, 5.15]}, "along b (the most polarisable axis in PBEsol)": {"static_permittivity's_numerical_range": {"r²SCAN+rVV10": [20.5, 20.8], "PBEsol": [21.6, 22.0], "LDA": [19.7, 20.0]}, "permittivity_between_fields_of_±1_MV_per_cm": {"r²SCAN+rVV10": 20.4, "PBEsol": 21.8, "LDA": 19.9}, "polarisation_gained_in_each_field_uC_per_cm2": {"r²SCAN+rVV10": [1.72, 1.72], "PBEsol": [1.84, 1.84], "LDA": [1.67, 1.67]}, "energy_stored_in_each_field_J_per_cm3": {"r²SCAN+rVV10": [0.86, 0.86], "PBEsol": [0.92, 0.93], "LDA": [0.84, 0.84]}}, "soft_mode_along_a_b_c_per_cm": {"r²SCAN+rVV10": [273, 273, 178], "PBEsol": [260, 260, 176], "LDA": [268, 268, 183]}, "its_share_of_the_ions'_permittivity": {"r²SCAN+rVV10": [0.25, 0.25, 0.18], "PBEsol": [0.33, 0.33, 0.15], "LDA": [0.25, 0.25, 0.1]}, "the_cell's_lowest_and_highest_optical_vibration_per_cm": {"PBEsol": [66, 810]}, "gap_eV": {"r²SCAN+rVV10": 3.22, "PBEsol": 2.75, "LDA": 2.77, "HSE06": 4.46, "dielectric-dependent hybrid": 4.67}, "dielectric-dependent_hybrid's_share_of_exact_exchange": 0.195, "space_group": {"r²SCAN+rVV10": "P2, whose arrangement is itself polar", "PBEsol": "P2, whose arrangement is itself polar", "LDA": "P2, whose arrangement is itself polar"}, "a_b_c_A": {"r²SCAN+rVV10": [3.818, 3.818, 9.658], "PBEsol": [3.824, 3.824, 9.73], "LDA": [3.79, 3.79, 9.654]}, "angles_deg": {"r²SCAN+rVV10": [89.7, 90.3, 90.0], "PBEsol": [89.7, 90.3, 90.0], "LDA": [89.6, 90.4, 90.0]}, "volume_per_formula_unit_A3": {"r²SCAN+rVV10": 35.19, "PBEsol": 35.56, "LDA": 34.67}, "mean_polar_shift_of_Ti_along_a_b_c_A": {"r²SCAN+rVV10": [-0.033, -0.033, 0.0], "PBEsol": [-0.03, -0.03, 0.0], "LDA": [-0.03, -0.03, 0.0]}, "polarisation_of_the_ions'_shifts_by_formal_charges_uC_per_cm2": {"r²SCAN+rVV10": 2.3, "PBEsol": 1.8, "LDA": 1.8}, "what_explains_them_in_r²SCAN+rVV10": {"by_element": {"Sb": {"mean_bond_A": 1.973, "shortest_bond_A": 1.96, "coordination": 6.0, "largest_shift_A": 0.04, "mean_PBEsol_born_charge_along_a_b_c_e": [5.71, 5.71, 4.8]}, "Ti": {"mean_bond_A": 1.947, "shortest_bond_A": 1.88, "coordination": 5.9, "largest_shift_A": 0.1, "mean_PBEsol_born_charge_along_a_b_c_e": [5.3, 5.3, 5.26]}, "Ga": {"mean_bond_A": 1.986, "shortest_bond_A": 1.979, "coordination": 6.0, "largest_shift_A": 0.01, "mean_PBEsol_born_charge_along_a_b_c_e": [3.9, 3.9, 3.56]}, "O": {"largest_shift_A": 0.05, "mean_PBEsol_born_charge_along_a_b_c_e": [-2.53, -2.53, -2.36]}}, "framework's_bonds": {"ideal": 48, "lost": 0, "new": 0}, "valence_edge": {"over_the_mean_potential_at_the_oxygen_cores_eV": 122.29, "elements'_shares": {"O": 0.96}}, "conduction_edge": {"over_the_mean_potential_at_the_oxygen_cores_eV": 125.51}}, "changes": {"from": "anatase TiO₂, stress-free", "1000 over the mean static permittivity": {"r²SCAN+rVV10": 29.5, "PBEsol": 29.2, "LDA": 30.4, "methods_agree_on_the_sign": "yes"}, "the permittivity between fields of ±1 MV/cm along the most polarisable axis": {"r²SCAN+rVV10": -36.9, "PBEsol": -40.8, "LDA": -33.2, "methods_agree_on_the_sign": "yes"}, "the gap, in eV": {"r²SCAN+rVV10": 0.67, "PBEsol": 0.61, "LDA": 0.66, "HSE06": 0.77, "dielectric-dependent hybrid": 1.17, "methods_agree_on_the_sign": "yes"}}, "r²SCAN+rVV10_structure": {"cell_A": [[3.817, 3.817, 0.0], [3.818, -3.818, -0.023], [0.029, -0.029, -9.658]], "fractional_positions": {"Sb": "0.0080 0.5000 0.5000; 0.0080 0.0000 0.0000", "Ti": "0.5025 0.0000 0.5000; 0.7324 0.2500 0.7500; 0.7324 0.7500 0.2500; 0.5025 0.5000 0.0000", "Ga": "0.2495 0.2500 0.2500; 0.2495 0.7500 0.7500", "O": "0.9953 0.5019 0.2958; 0.9953 0.4981 0.7042; 0.9953 0.0019 0.7958; 0.5004 0.9953 0.2964; 0.2570 0.2518 0.0433; 0.2570 0.2482 0.4567; 0.5004 0.0047 0.7036; 0.9953 0.9981 0.2042; 0.2570 0.7518 0.5433; 0.2570 0.7482 0.9567; 0.5004 0.4953 0.7964; 0.7512 0.2470 0.5423; 0.7512 0.7470 0.0423; 0.7512 0.7530 0.4577; 0.7512 0.2530 0.9577; 0.5004 0.5047 0.2036"}}, "run_times": ["a search with the learned potential PET-MAD (24 atoms): 117 s on 16 vCPUs (AMD EPYC).", "a search with the learned potential PET-MAD (24 atoms): 136 s on 32 vCPUs (AMD EPYC).", "PBEsol relaxation in VASP, 5 runs (24 atoms): 94 to 170 s each on 16 vCPUs (AMD EPYC, Intel Xeon).", "PBEsol forces on displaced atoms in VASP, 2 runs (24 atoms): 820 to 917 s each on 16 vCPUs (AMD EPYC).", "r²SCAN+rVV10 relaxation in VASP (24 atoms): 1,143 s on 16 vCPUs (AMD EPYC).", "PBEsol permittivity and Born charges by perturbation theory in VASP, 2 runs (24 atoms): 1,129 to 1,138 s each on 16 vCPUs (Intel Xeon).", "r²SCAN+rVV10 forces on displaced atoms in VASP, 3 runs (24 atoms): 860 to 1,745 s each on 16 vCPUs (AMD EPYC, Intel Xeon).", "r²SCAN+rVV10 forces on a crystal that slides across the grid in VASP (24 atoms): 709 s on 16 vCPUs (AMD EPYC).", "r²SCAN+rVV10 relaxation under constant forces in VASP, 2 runs (24 atoms): 743 to 1,061 s each on 16 vCPUs (AMD EPYC).", "r²SCAN+rVV10 levels on a fine mesh in VASP (24 atoms): 517 s on 16 vCPUs (AMD EPYC).", "PBEsol relaxation under constant forces in VASP, 2 runs (24 atoms): 134 to 143 s each on 16 vCPUs (AMD EPYC).", "PBEsol levels on a fine mesh in VASP, 2 runs (24 atoms): 206 to 259 s each on 16 vCPUs (AMD EPYC, Intel Xeon).", "LDA relaxation in VASP (24 atoms): 200 s on 16 vCPUs (AMD EPYC).", "LDA forces on displaced atoms in VASP, 2 runs (24 atoms): 127 to 711 s each on 16 vCPUs (AMD EPYC, Intel Xeon).", "LDA permittivity and Born charges by perturbation theory in VASP (24 atoms): 989 s on 16 vCPUs (AMD EPYC).", "LDA relaxation under constant forces in VASP, 2 runs (24 atoms): 85 to 113 s each on 16 vCPUs (AMD EPYC, Intel Xeon).", "LDA levels on a fine mesh in VASP (24 atoms): 248 s on 16 vCPUs (AMD EPYC).", "HSE06 single point in VASP (24 atoms): 889 s on 32 vCPUs (AMD EPYC).", "dielectric-dependent hybrid single point in VASP (24 atoms): 636 s on 32 vCPUs (AMD EPYC)."]}